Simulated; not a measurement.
{"formula": "SrTe", "space_group": "Fm-3m", "property": "relaxed structure and ground state", "method": {"name": "optB86b-vdW", "program": "VASP 6.6.1", "in_general": "The crystal is relaxed with density functional theory in VASP, a plane-wave PAW code, using optB86b-vdW, a nonlocal van der Waals functional, with spin. DFT starts from a learned potential's guess (PET-MAD or PET-OMat) where that lies near the starting structure, and from the starting structure too where the guess goes far. A few collinear magnetic orders are tried wherever a moment survives, and the relaxation keeps the starting symmetry unless such an order lowers it. All this is at 0 K, for perfectly ordered crystals, without zero-point energy, spin–orbit coupling or a Hubbard U. VASP gives the energies, forces and stresses, and our own optimiser moves the atoms and the cell, with the stress corrected for the finite cutoff.", "caveats": ["Spin–orbit coupling, which is left out, may narrow this gap. In our tests on 257 tellurides, pooled over methods from PBE and r²SCAN to hybrids and G₀W₀, it took 0.2 eV off the gap in the median, and up to 0.6."]}, "values": {"volume_Å3_per_atom": 36.76, "density_g_per_cm3": 4.86, "formation_energy_eV_per_atom": -1.805, "band_gap_eV": 1.7, "least_direct_gap_eV": 2.44, "magnetic_order": "none"}, "structure": {"cell": {"a": 6.65}, "sites": [["Sr", "4a", 0, 0, 0], ["Te", "4b", 0.5, 0.5, 0.5]], "relaxed_in": "optB86b-vdW", "starting_structure": "a calculated one from the Materials Project", "before_relaxation": {"space_group": "Fm-3m", "cell": {"a": 6.712}, "sites": [["Sr", "4a", 0, 0, 0], ["Te", "4b", 0.5, 0.5, 0.5]]}}, "notes_on_the_results": {"notes": ["Relaxed SrTe: space group Fm-3m, 2 atoms in the primitive cell, 36.76 Å³ per atom, 4.86 g/cm³", "Neighbours: Sr has 6 Te at 3.33 Å [SrTe₆ octahedron]. Te has 6 Sr at 3.33 Å.", "Formation energy: −1.805 eV per atom, from fcc Sr (space group Fm-3m) and trigonal Te (space group P3_121).", "Magnetism: no moments survive from a start with parallel spins.", "Band gap (optB86b-vdW): 1.70 eV, indirect, from Γ to X. The least direct gap is 2.44 eV, at X. Spin–orbit coupling, which is left out, may narrow this gap. In our tests on 257 tellurides, pooled over methods from PBE and r²SCAN to hybrids and G₀W₀, it took 0.2 eV off the gap in the median, and up to 0.6."]}, "run_times": {"this_calculation": ["VASP, optB86b-vdW single point (2 atoms, 4×4×4 k-mesh, spin-polarised, light settings): 13 s on 16 vCPUs (AMD EPYC).", "The learned potential PET-OMat, finite-difference Hessian to precondition DFT's relaxation, 2 runs (2 atoms): 8 to 10 s each on 4 vCPUs (AMD EPYC).", "VASP, optB86b-vdW relaxation, 2 runs (2 atoms, 3 steps): 35 s (4×4×4 k-mesh) and 92 s (7×7×7 k-mesh) on 16 vCPUs (AMD EPYC).", "VASP, optB86b-vdW single point with band energies (2 atoms, 5×5×5 k-mesh, bands at 66 k-points): 21 s on 16 vCPUs (Intel Xeon).", "Together these used 44 vCPU-minutes."]}}